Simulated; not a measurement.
{"property": "formation energy and charge levels of a defect in a 2D semiconductor or insulator", "host": "monolayer MoS₂ (2H)", "formula": "MoS2", "defect": "F on a site of S beside F on a site of S in the same plane of atoms", "symbol": "F_S–F_S", "series": ["Atoms on a site of S, beside another of the same in the same plane of atoms, in monolayer MoS₂, with what is put in changing", "Monolayers with F on the site of an anion beside F on the site of an anion in the same plane of atoms, with the host changing"], "method": "Plane-wave PAW DFT in our DFT code, on a free-standing monolayer that repeats only in its plane, with no symmetry and no vibrations. r²SCAN+rVV10 made 95 rough relaxations in a cell of 48 sites at one k-point, from different sites, remade bonds, random moves and net spins, and from the lowest neutral shapes among 120 relaxations in a learned potential. The search had no starts from the learned potential PET-MAD. In 3,051 other cases its starts gave a neutral form over 0.1 eV (4% of a typical gap) below the other first starts' in 1.0%, and such a form of another defect in 2.4%. That test covered only neutral states. r²SCAN+rVV10 relaxed the lowest few at each charge in the main cell of 108 sites at Γ, and HSE06, which has no dispersion here, relaxed the lowest few of those, and each charge's shape at the next. r²SCAN+rVV10 also tried HSE06's lowest. rev-vdW-DF2 relaxed only r²SCAN+rVV10's lowest, or failing that HSE06's. Each of these three functionals has its own lattice, which is held. Forces were brought under 0.025 eV/Å. The charges from −2 to +2 were tried. The screened hybrid is a single point on HSE06's structure. It is r²SCAN with a share of exact exchange that follows the sheet's calculated screening, from 6% at short range to 100% at long range. Spin–orbit coupling is only in the values that name it, which are single points with any moment along the normal. Each listed charge's lowest state in the main cell was tested by our DFT code's search for lower electronic states. A charged cell is corrected to a lone defect by our own form of the dielectric-slab correction (after Komsa and others, Phys. Rev. X 4, 031044), with r²SCAN+rVV10's static polarisabilities and the far atoms' potentials.", "lab_check_and_known_error": "This kind missed its lab check for levels, sites and ionisation energies, and passed it for the type of doping. The levels were measured by tunnelling in Mo and W dichalcogenides on substrates, while these sheets are free, and are themselves uncertain by 0.1 to 0.35 eV. With spin–orbit shifts added, HSE06's one-electron levels missed 21 measured depths by 0.30 eV on average (14% of the gap, against a mark of 10%), mostly by being shallower, and ordered 87% of clearly different pairs rightly. Its charge transition levels missed 12 by 0.29 eV (15%), the screened hybrid's by 0.27 (14%), and both ordered only 55% rightly. HSE06 had the measured type of doping in 24 of 26 cases, and the site, shape or spin in 10 of 14, some of them measured on thicker crystals, and two hosts' ionisation energies missed by 3% on average. Before doubtful measurements were set aside those were 25 of 29, 10 of 15 and, for three hosts, 6%. No formation energy was checked against a measurement. In r²SCAN+rVV10, and mostly in Mo and W dichalcogenides, a cell about twice as large moved formation energies and levels by 0.02 eV on average (under 1% of the mean energy or gap), though a shallow carrier's can move by 0.2. In that functional VASP repeated 49 formation energies to 0.02 eV on average (0.7% of their mean size), and 99 levels to under 0.01 eV (0.3% of the gap). In 59 cases from across this kind, a search with three times the starts found an HSE06 state that was over 0.1 eV lower (4% of a typical gap) at 10 of 195 charges, by up to 0.85 eV, though at none in a Mo or W dichalcogenide.", "definitions": "A defect counts as named while its guests stay near their sites and no other atom leaves its own by most of a bond. Other defects of the same atoms, such as swaps, weren't searched in full. Charge transition levels are thermodynamic, between the lowest shapes and spins found at each charge, and include the weakly screened energy of charging a sheet in vacuum. Of the band gaps, only the screened hybrid's and G₀W₀'s have that energy too, so a level just beyond another method's edge (a negative depth) can be inside a free sheet's gap. The screened hybrid's depths can be a few tenths of an eV too large, as its gap is mostly wider than G₀W₀'s and lacks spin–orbit coupling. A substrate or a dielectric would narrow the gap, and make donors and acceptors shallower. A carrier spreads over the cell if its mean weight on the outer half of the atoms is over 60% of that on all. A charge that is only such a carrier isn't counted, and a method that doesn't hold a charge has no value for its levels. A defect that is positive at mid-gap acts as a donor, and one that is negative as an acceptor, while a neutral one may still be a deep trap. There two charges are given where a level lies within 0.1 eV, and a neutral defect's spread carrier counts as given up. The screening length is 2π times the in-plane polarisability. One-electron levels are Kohn–Sham eigenvalues above that method's valence band, aligned by the far atoms with no charge correction. They're among the ten bands on either side of the last filled one, less those that spread over the cell. Without spin or spin–orbit coupling each holds two electrons. HSE06's solid reservoirs have r²SCAN+rVV10's cells, which are scaled to its own minimum unless they hold layers, chains or molecules. In a limit that is rich in one of the host's elements, the monolayer sets the other's, and no further compound is considered. A method in which the monolayer is unstable against its elements has no such limits. Heights count from the bent sheet, and nearest atoms are in Å from the defect's middle, with z along the normal. Moments are Hirshfeld's. A small v is a vacancy.", "notes": ["F_S–F_S(-1) has another spin within 0.05 eV in HSE06, so its spin is undecided.", "In HSE06 the level to the charge -2 lies well inside the conduction band, and isn't listed.", "In HSE06 the charge +2 is stable over less than 0.15 eV, which is within the method's error.", "In HSE06 the charge -1 is stable over less than 0.15 eV, which is within the method's error."], "host_values": {"lattice_constants_Å": {"HSE06": [3.15], "r²SCAN+rVV10": [3.172], "rev-vdW-DF2": [3.17]}, "bonds_in_HSE06_Å": {"Mo–S": [2.39]}, "band_gap_eV": {"HSE06": 2.22, "screened hybrid": 2.75, "r²SCAN+rVV10": 1.77, "rev-vdW-DF2": 1.73, "r²SCAN+rVV10 with spin–orbit coupling": 1.73, "G₀W₀ from r²SCAN, on HSE06's structure": 2.49}, "valence_band_from_the_vacuum_eV": {"HSE06": -6.38, "screened hybrid": -6.66, "r²SCAN+rVV10": -6.16, "rev-vdW-DF2": -6.16, "r²SCAN+rVV10 with spin–orbit coupling": -6.12}, "static_screening_length_in_r²SCAN+rVV10_Å": 42.2, "formation_energy_eV_per_formula_unit": {"HSE06": -2.92, "r²SCAN+rVV10": -2.78, "rev-vdW-DF2": -2.68}}, "formation_energy_when_neutral_eV": {"from F₂ gas and α-S": {"HSE06": -0.89, "r²SCAN+rVV10": -1.48, "rev-vdW-DF2": -0.91}, "on the two limits": "They are lower bounds, since a guest's own compounds with the host's elements may form first, which can raise them by several eV.", "Mo-rich, with F from F₂ gas": {"HSE06": -3.82, "r²SCAN+rVV10": -4.26, "rev-vdW-DF2": -3.59}, "S-rich, with F from F₂ gas": {"HSE06": -0.89, "r²SCAN+rVV10": -1.48, "rev-vdW-DF2": -0.91}}, "energy_to_part_it_into_its_two_neutral_defects_eV": {"HSE06": 0.21, "r²SCAN+rVV10": 0.19, "rev-vdW-DF2": 0.12}, "charge_with_the_Fermi_level_at_mid_gap": {"HSE06": "+1 or 0", "screened hybrid": "+1 or 0", "r²SCAN+rVV10": "+1 or 0", "rev-vdW-DF2": "+1 or 0"}, "charges_stable_within_the_gap": {"HSE06": [2, 1, 0, -1], "screened hybrid": [2, 1, 0, -1]}, "charge_transition_levels": [{"transition": "(+2/+1)", "from_the_vacuum_eV": {"HSE06": -6.26, "screened hybrid": -6.21, "r²SCAN+rVV10": -6.21, "rev-vdW-DF2": -6.18, "r²SCAN+rVV10 with spin–orbit coupling": -6.21}, "above_the_valence_band_eV": {"HSE06": 0.11, "screened hybrid": 0.45, "r²SCAN+rVV10": -0.05, "rev-vdW-DF2": -0.02, "r²SCAN+rVV10 with spin–orbit coupling": -0.09}, "below_the_conduction_band_eV": {"HSE06": 2.11, "screened hybrid": 2.3, "r²SCAN+rVV10": 1.82, "rev-vdW-DF2": 1.75, "r²SCAN+rVV10 with spin–orbit coupling": 1.82}}, {"transition": "(+1/0)", "from_the_vacuum_eV": {"HSE06": -5.33, "screened hybrid": -5.29, "r²SCAN+rVV10": -5.29, "rev-vdW-DF2": -5.22, "r²SCAN+rVV10 with spin–orbit coupling": -5.29}, "above_the_valence_band_eV": {"HSE06": 1.04, "screened hybrid": 1.37, "r²SCAN+rVV10": 0.87, "rev-vdW-DF2": 0.94, "r²SCAN+rVV10 with spin–orbit coupling": 0.83}, "below_the_conduction_band_eV": {"HSE06": 1.18, "screened hybrid": 1.38, "r²SCAN+rVV10": 0.9, "rev-vdW-DF2": 0.79, "r²SCAN+rVV10 with spin–orbit coupling": 0.9}}, {"transition": "(0/-1)", "from_the_vacuum_eV": {"HSE06": -4.25, "screened hybrid": -4.2, "r²SCAN+rVV10": -4.24, "rev-vdW-DF2": -4.25, "r²SCAN+rVV10 with spin–orbit coupling": -4.24}, "above_the_valence_band_eV": {"HSE06": 2.13, "screened hybrid": 2.46, "r²SCAN+rVV10": 1.92, "rev-vdW-DF2": 1.91, "r²SCAN+rVV10 with spin–orbit coupling": 1.88}, "below_the_conduction_band_eV": {"HSE06": 0.09, "screened hybrid": 0.29, "r²SCAN+rVV10": -0.15, "rev-vdW-DF2": -0.18, "r²SCAN+rVV10 with spin–orbit coupling": -0.16}}], "agreement_of_the_methods": "HSE06, r²SCAN+rVV10 and rev-vdW-DF2 agree on the sign of the formation energy from the elements, and span 0.59 eV, or 40% of the largest. HSE06, screened hybrid, r²SCAN+rVV10 and rev-vdW-DF2 agree on its charge at mid-gap, though a level lies close to there. From the vacuum, the 4 functionals' (+2/+1) levels span 0.08 eV, or 4% of HSE06's gap. From the vacuum, the 4 functionals' (+1/0) levels span 0.11 eV, or 5% of HSE06's gap. From the vacuum, the 4 functionals' (0/-1) levels span 0.05 eV, or 2% of HSE06's gap.", "states": [{"charge": 2, "method": "HSE06", "net_spin_μB": 0, "structure": "One F lies 0.35 Å inwards from a site of S, with 3 Mo at 2.17 (×2) and 2.21 Å. One F lies 0.35 Å inwards from a site of S, with 3 Mo at 2.17 (×2) and 2.21 Å. The two sites are 3.15 Å apart, in one plane of atoms. The F and the other F are 3.07 Å apart.", "Bader_charges_e": ["F -0.72", "F -0.72"], "one_electron_levels_in_the_gap_eV": {"HSE06": ["1.71: empty, 71% on Mo, 24% on S, 6% on F", "1.87 (×2): empty, 67% on Mo, 26% on S, 8% on F", "2.00: empty, 77% on Mo, 19% on S", "2.10: empty, 69% on Mo, 25% on S, 6% on F"], "r²SCAN+rVV10 with spin–orbit coupling": ["1.17 (×2): empty", "1.25 (×2): empty", "1.33 (×2): empty", "1.46 (×2): empty", "1.54 (×2): empty", "1.64 (×2): empty"]}, "charge_correction_eV": 2.98, "nearest_atoms": ["F 0.77 -1.33 1.15", "F -0.77 1.33 1.15", "Mo -0.77 -0.45 -0.10", "Mo 0.78 2.25 -0.08", "Mo 2.33 -0.45 -0.08", "Mo 0.79 -3.17 -0.06", "Mo -2.36 2.27 -0.06", "S -0.81 1.36 -1.63", "S 0.77 -1.38 -1.63", "S -2.28 -1.31 1.50", "S 2.30 1.33 1.49", "S 3.88 -1.34 1.50", "S 0.77 4.03 1.50", "S -3.89 1.38 1.52", "S -0.75 -4.06 1.52", "S -2.34 4.06 1.51", "S 2.34 -4.05 1.51"]}, {"charge": 1, "method": "HSE06", "net_spin_μB": 1, "structure": "One F lies 0.24 Å inwards and 0.22 Å sideways from a site of S, with 2 Mo at 2.12 and 2.14 Å. From it, that site's other neighbours are 1 Mo at 2.57 Å. One F lies 0.35 Å inwards from a site of S, with 3 Mo at 2.16, 2.19 and 2.26 Å. The two sites are 3.15 Å apart, in one plane of atoms. The F and the other F are 3.37 Å apart.", "largest_moments_μB": ["Mo 0.84", "F 0.05"], "Bader_charges_e": ["F -0.73", "F -0.72"], "one_electron_levels_in_the_gap_eV": {"HSE06": ["0.37: up, filled, 67% on Mo, 23% on S, 9% on F", "1.94: up, empty, 73% on Mo, 23% on S", "2.14: up, empty, 65% on Mo, 28% on S, 6% on F", "2.11: down, empty, 77% on Mo, 21% on S", "2.22: down, empty, 62% on Mo, 29% on S, 8% on F"], "r²SCAN+rVV10 with spin–orbit coupling": ["0.62: filled", "1.39: empty", "1.55 (×2): empty", "1.58 (×2): empty", "1.64: empty", "1.69 (×2): empty"]}, "charge_correction_eV": 0.74, "nearest_atoms": ["F 0.89 -1.43 1.25", "F -0.89 1.43 1.13", "Mo 2.23 -0.44 -0.06", "Mo 0.71 -3.13 -0.03", "Mo 0.67 2.30 -0.09", "Mo -2.46 2.33 -0.09", "Mo -0.93 -0.37 -0.23", "S -0.91 1.47 -1.69", "S 0.67 -1.35 -1.62", "S 3.80 -1.32 1.51", "S 2.26 -4.03 1.53", "S -2.35 -1.25 1.43", "S 2.17 1.36 1.50", "S 0.67 4.08 1.50", "S -0.86 -4.01 1.53", "S -3.99 1.41 1.48", "S -2.45 4.10 1.50", "Mo 3.83 -3.13 -0.04"], "next_states_found": [{"higher_by_eV": {"HSE06": 0.11}, "net_spin_μB": 1, "structure": "One F lies 0.37 Å inwards and 0.07 Å sideways from a site of S, with 3 Mo at 2.20 (×2) and 2.22 Å. One F lies 0.37 Å inwards and 0.06 Å sideways from a site of S, with 3 Mo at 2.19 and 2.21 (×2) Å. The two sites are 3.15 Å apart, in one plane of atoms. The F and the other F are 3.02 Å apart."}]}, {"charge": 0, "method": "HSE06", "net_spin_μB": 2, "structure": "One F lies 0.30 Å inwards and 0.16 Å sideways from a site of S, with 2 Mo at 2.13 and 2.15 Å. From it, that site's other neighbours are 1 Mo at 2.57 Å. One F lies 0.30 Å inwards and 0.16 Å sideways from a site of S, with 2 Mo at 2.13 and 2.15 Å. From it, that site's other neighbours are 1 Mo at 2.57 Å. The two sites are 3.15 Å apart, in one plane of atoms. The F and the other F are 3.40 Å apart.", "largest_moments_μB": ["Mo 1.48", "Mo 0.08", "Mo 0.08", "F 0.05", "F 0.05"], "Bader_charges_e": ["F -0.74", "F -0.74"], "one_electron_levels_in_the_gap_eV": {"HSE06": ["0.40: up, filled, 69% on Mo, 23% on S, 8% on F", "0.88: up, filled, 68% on Mo, 26% on S, 5% on F", "0.14: down, filled, 65% on Mo, 32% on S"], "r²SCAN+rVV10 with spin–orbit coupling": ["0.13: filled", "0.67: filled", "0.99: filled"]}, "nearest_atoms": ["F 0.85 -1.47 1.17", "F -0.85 1.47 1.17", "Mo 2.29 -0.50 -0.07", "Mo 0.71 2.23 -0.07", "Mo -2.42 2.21 -0.08", "Mo 0.71 -3.21 -0.08", "Mo -1.04 -0.60 -0.35", "S 0.73 -1.42 -1.67", "S -0.86 1.34 -1.67", "S 3.81 -1.41 1.51", "S 0.68 4.01 1.51", "S -2.43 3.99 1.50", "S 2.24 -4.10 1.50", "S 2.21 1.27 1.51", "S -3.97 1.28 1.48", "S -0.87 -4.08 1.48", "S -2.39 -1.38 1.41", "Mo -0.88 4.92 -0.04", "Mo 3.83 -3.22 -0.05"], "next_states_found": [{"higher_by_eV": {"HSE06": 0.1}, "net_spin_μB": 2, "structure": "One F lies 0.24 Å inwards and 0.24 Å sideways from a site of S, with 2 Mo at 2.13 Å. From it, that site's other neighbours are 1 Mo at 2.58 Å. One F lies 0.20 Å inwards and 0.36 Å sideways from a site of S, with 2 Mo at 2.12 and 2.14 Å. From it, that site's other neighbours are 1 Mo at 2.72 Å. The two sites are 3.15 Å apart, in one plane of atoms. The F and the other F are 3.02 Å apart."}, {"higher_by_eV": {"HSE06": 0.13}, "net_spin_μB": 0, "structure": "One F lies 0.22 Å inwards and 0.31 Å sideways from a site of S, with 2 Mo at 2.10 and 2.13 Å. From it, that site's other neighbours are 1 Mo at 2.65 Å. One F lies 0.22 Å inwards and 0.32 Å sideways from a site of S, with 2 Mo at 2.10 and 2.13 Å. From it, that site's other neighbours are 1 Mo at 2.65 Å. The two sites are 3.14 Å apart, in one plane of atoms. The F and the other F are 2.59 Å apart. Its moments are opposed (a broken-symmetry state), so this isn't a true gap between multiplets."}]}, {"charge": -1, "method": "HSE06", "net_spin_μB": 3, "structure": "One F lies 0.27 Å inwards and 0.22 Å sideways from a site of S, with 2 Mo at 2.13 and 2.15 Å. From it, that site's other neighbours are 1 Mo at 2.66 Å. One F lies 0.25 Å inwards and 0.46 Å sideways from a site of S, with 2 Mo at 2.09 and 2.25 Å. From it, that site's other neighbours are 1 Mo at 2.75 Å. The two sites are 3.15 Å apart, in one plane of atoms. The F and the other F are 2.92 Å apart.", "largest_moments_μB": ["Mo 1.50", "Mo 0.84", "Mo 0.11", "Mo 0.11", "F 0.10", "F 0.05"], "Bader_charges_e": ["F -0.73", "F -0.76"], "one_electron_levels_in_the_gap_eV": {"HSE06": ["0.66: up, filled, 69% on Mo, 23% on S, 8% on F", "0.76: up, filled, 64% on Mo, 28% on S, 8% on F", "1.14: up, filled, 70% on Mo, 25% on S", "0.12: down, filled, 65% on Mo, 34% on S", "0.29: down, filled, 67% on Mo, 29% on S"], "r²SCAN+rVV10 with spin–orbit coupling": ["0.11: filled", "0.25: filled", "0.90: filled", "0.97: filled", "1.23: filled"]}, "charge_correction_eV": 0.76, "nearest_atoms": ["F 0.70 -1.28 1.23", "F -0.70 1.28 1.23", "Mo 0.55 2.39 -0.03", "Mo 0.51 -2.98 -0.03", "Mo 2.12 -0.29 -0.04", "Mo -1.30 -0.33 -0.24", "Mo -2.72 2.46 -0.21", "S 2.08 1.49 1.53", "S 0.48 -1.17 -1.58", "S -1.07 1.56 -1.65", "S 3.64 -1.21 1.53", "S 2.05 -3.90 1.53", "S -1.08 -3.86 1.52", "S -2.66 4.16 1.46", "S 0.47 4.19 1.53", "S -4.18 1.50 1.42", "S -2.67 -1.17 1.47", "Mo 3.63 -3.02 -0.02"], "next_states_found": [{"higher_by_eV": {"HSE06": 0.02}, "net_spin_μB": 1, "structure": "One F lies 0.27 Å inwards and 0.22 Å sideways from a site of S, with 2 Mo at 2.13 Å. From it, that site's other neighbours are 1 Mo at 2.67 Å. One F lies 0.23 Å inwards and 0.49 Å sideways from a site of S, with 2 Mo at 2.08 and 2.26 Å. From it, that site's other neighbours are 1 Mo at 2.80 Å. The two sites are 3.14 Å apart, in one plane of atoms. The F and the other F are 2.88 Å apart. Its moments are opposed (a broken-symmetry state), so this isn't a true gap between multiplets."}, {"higher_by_eV": {"HSE06": 0.05}, "net_spin_μB": 3, "structure": "One F lies 0.28 Å inwards and 0.34 Å sideways from a site of S, with 2 Mo at 2.13 and 2.15 Å. From it, that site's other neighbours are 1 Mo at 2.62 Å. One F lies 0.28 Å inwards and 0.34 Å sideways from a site of S, with 2 Mo at 2.13 and 2.15 Å. From it, that site's other neighbours are 1 Mo at 2.62 Å. The two sites are 3.15 Å apart, in one plane of atoms. The F and the other F are 2.55 Å apart."}]}], "lowest_neutral_shapes_of_the_search": [{"method": "r²SCAN+rVV10, roughly, in the small cell", "above_the_lowest_eV": 0.0, "net_spin_μB": 2, "structure": "One F lies 0.30 Å inwards and 0.17 Å sideways from a site of S, with 2 Mo at 2.16 Å. From it, that site's other neighbours are 1 Mo at 2.57 Å. One F lies 0.30 Å inwards and 0.17 Å sideways from a site of S, with 2 Mo at 2.16 Å. From it, that site's other neighbours are 1 Mo at 2.57 Å. The two sites are 3.18 Å apart, in one plane of atoms. The F and the other F are 3.42 Å apart."}, {"method": "r²SCAN+rVV10, roughly, in the small cell", "above_the_lowest_eV": 0.13, "net_spin_μB": 0, "structure": "One F lies 0.21 Å inwards and 0.25 Å sideways from a site of S, with 2 Mo at 2.16 Å. From it, that site's other neighbours are 1 Mo at 2.64 Å. One F lies 0.21 Å inwards and 0.24 Å sideways from a site of S, with 2 Mo at 2.16 Å. From it, that site's other neighbours are 1 Mo at 2.63 Å. The two sites are 3.18 Å apart, in one plane of atoms. The F and the other F are 3.15 Å apart."}, {"method": "r²SCAN+rVV10, roughly, in the small cell", "above_the_lowest_eV": 0.15, "net_spin_μB": 2, "structure": "One F lies 0.23 Å inwards and 0.31 Å sideways from a site of S, with 2 Mo at 2.11 and 2.14 Å. From it, that site's other neighbours are 1 Mo at 2.65 Å. One F lies 0.23 Å inwards and 0.31 Å sideways from a site of S, with 2 Mo at 2.11 and 2.14 Å. From it, that site's other neighbours are 1 Mo at 2.65 Å. The two sites are 3.16 Å apart, in one plane of atoms. The F and the other F are 2.61 Å apart."}, {"method": "r²SCAN+rVV10, roughly, in the small cell", "above_the_lowest_eV": 0.33, "net_spin_μB": 0, "structure": "One F lies 0.12 Å inwards and 0.41 Å sideways from a site of S, with 2 Mo at 2.12 and 2.15 Å. From it, that site's other neighbours are 1 Mo at 2.82 Å. One F lies 0.33 Å inwards and 0.09 Å sideways from a site of S, with 3 Mo at 2.16, 2.18 and 2.31 Å. The two sites are 3.17 Å apart, in one plane of atoms. The F and the other F are 3.66 Å apart."}], "run_times": ["r²SCAN+rVV10 single point in our DFT code (48 atoms): 16 s on 4 vCPUs (AMD EPYC).", "r²SCAN+rVV10 rough relaxations of the search, up to eight in turn, in our DFT code, 21 runs (48 atoms): 79 to 1,458 s each on 4 vCPUs (AMD EPYC 9755).", "relaxations with a learned potential, and not DFT (48 atoms): 3 s on one shared H100.", "r²SCAN+rVV10 single point in our DFT code, 7 runs (108 atoms): 28 to 135 s each on 16 vCPUs (AMD EPYC, AMD EPYC 9755).", "r²SCAN+rVV10 relaxation in our DFT code, 17 runs (108 atoms): 76 to 413 s each on 16 vCPUs (AMD EPYC 9755, Intel Xeon 6975P-C).", "HSE06 single point in our DFT code (108 atoms): 13 s on one H200.", "HSE06 relaxation in our DFT code, 21 runs (108 atoms): 11 to 50 s each on one H100.", "HSE06 search for a lower electronic state in our DFT code, 7 runs (108 atoms): 40 to 82 s each on one H100.", "r²SCAN+rVV10 search for a lower electronic state in our DFT code, 7 runs (108 atoms): 319 to 1,482 s each on 16 vCPUs (AMD EPYC 9755, Intel Xeon 6975P-C, Intel Xeon Platinum 8488C).", "screened hybrid single point in our DFT code (108 atoms): 24 s on one H200.", "screened hybrid single point with a search for a lower electronic state in our DFT code, 5 runs (108 atoms): 55 to 130 s each on one H100.", "rev-vdW-DF2 single point in our DFT code (108 atoms): 30 s on 16 vCPUs (AMD EPYC).", "rev-vdW-DF2 relaxation with a search for a lower electronic state in our DFT code, 5 runs (108 atoms): 100 to 379 s each on 16 vCPUs (AMD EPYC 9755, Intel Xeon 6975P-C).", "r²SCAN+rVV10 spin–orbit single point in our DFT code (108 atoms): 11 s on one H200.", "r²SCAN+rVV10 spin–orbit single point with a search for a lower electronic state in our DFT code, 5 runs (108 atoms): 18 to 44 s each on one H100."]}